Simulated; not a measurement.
{"title": "H* → H(g), at a surface N adatom on H-covered InN(0001)-2×2 with N adatoms", "sort": "desorption of a radical", "process": "epitaxy on InN from the vapour, or its doping, pretreatment or contamination", "equation": "H* → H(g)", "surface": "H-covered InN(0001)-2×2 with N adatoms: the face that ends in In, with one adatom over a hollow and one rest atom in each 2×2 unit. Each dangling bond bears H. The site is an adatom and the nearest rest atom (N and In), which each bear H. The step takes place at the first of those two atoms. In the equation, * marks a group on the surface.", "series": [{"series": "desorption of a radical, as the crystal changes (reaction: H* → H(g); face: (0001)-2×2 with N adatoms; cover of the other sites: H; other atom's group: H; at a surface N adatom)", "what_changes": "the crystal", "here": "InN"}, {"series": "desorption of a radical, as the reaction changes (crystal: InN; face: (0001)-2×2 with N adatoms; cover of the other sites: H; other atom's group: H)", "what_changes": "the reaction", "here": "H* → H(g), at a surface N adatom"}, {"series": "desorption of a radical, as the face changes (reaction: H* → H(g); crystal: InN; cover of the other sites: H; other atom's group: H)", "what_changes": "the face", "here": "(0001)-2×2 with N adatoms, at a surface N adatom"}], "method": {"slab": "The slab has 8 atomic layers, and was built at the bulk's r²SCAN+rVV10 lattice constants. Its lowest two layers are held, as is the underside's ending of H on three dangling bonds in four and BF₃ on the fourth. The top's reconstruction and cover were chosen, and weren't tested against others. For this record DFT relaxed all but the 45 held atoms of the slab's 126 (In₄₈B₃N₅₁H₁₅F₉), in a periodic cell of 12.25 by 12.25 Å at 120° (1.30 nm²) that is 27.5 Å high.", "dft": "Plane-wave PAW DFT in our DFT code, with a cutoff of 570 eV (around which the plane waves fade out), a 2×2 mesh of k-points shifted from Γ by 0.5 and 0.5 of a step, Gaussian smearing of 0.02 eV and a dipole correction. Each gas is one molecule in a box, at the same cutoff. Structures were converged on r²SCAN+rVV10's own forces, to 0.03 eV/Å unless a doubt says otherwise, by our optimiser, in which a learned potential only chooses the next point. Each energy is then a single point with a search for lower electronic states, magnetic ones included. The values in HSE06-D3(BJ), rev-vdW-DF2 and RPBE are such single points on r²SCAN+rVV10's structures, and not those methods' own minima or saddles. RPBE has no dispersion term, so can put a state that dispersion binds, as it does a large adsorbed molecule, far too high.", "search": "Where a state's sites or forms were searched, that was done with the potential PET-MAD (PET-MAD-S 1.6, learned from r²SCAN without spin), with D3(BJ) added. DFT relaxed the lowest few, and its lowest is given, passing over any that were seen to have split or swapped atoms. A lower form may exist."}, "known_errors": ["Too few measurements were found to check this sort of step. Against the measured barrier to methyl's desorption from GaAs(001), whose face and coverage needn't be ours, r²SCAN+rVV10 was 0.37 eV too low (19% of its size). On the same structures the error was 0.26 eV (13%) in HSE06-D3(BJ), 0.36 eV (18%) in rev-vdW-DF2, 0.74 eV (38%) in RPBE.", "On our structures, mostly of non-metals, VASP's single points repeated 133 of r²SCAN+rVV10's barriers to 0.008 eV on average (1% of their mean size), and 159 reaction energies to 0.012 eV (1%). A finer k-mesh moved such values by under 0.01 eV on average (under 1%), and by 0.17 eV at most.", "Energies are electronic ones, extrapolated to no smearing, with no zero-point, thermal or entropy terms and no spin–orbit coupling. They hold for this slab and coverage, and the slab's size wasn't varied for this case."], "values": [{"quantity": "desorption energy", "definition": "The energy that it takes to break the N–H bond and carry the radical to the gas, with the surface relaxed before and after. No path between the two was calculated.", "eV": {"r²SCAN+rVV10": 4.76, "HSE06-D3(BJ)": 4.86, "rev-vdW-DF2": 4.83, "RPBE": 4.56}, "agreement": "The slab's 3 methods with dispersion agree on the sign, and span 0.10 eV, or 2% of r²SCAN+rVV10's value. RPBE, without dispersion, has the same sign as r²SCAN+rVV10."}], "states": {"about": "All of these are r²SCAN+rVV10's, unless a key names another method. An atom's number is its place in the cell, and a bonded neighbour is any atom within about 1.3 times the sum of the covalent radii, which at a saddle can be a mere contact. Atoms' moments are Hirshfeld's. A slab's gap and edges are those of the whole thin slab at its k-points, surface states and underside included, so they aren't the material's own. Those points omit Γ, so they can overstate even the slab's gap, and serve only to compare states. The dipole is the whole cell's, and is positive where its positive end is on top.", "each": [{"state": "the surface before", "formula": "In₄₈B₃N₅₁H₁₅F₉", "forms_relaxed_by_dft": 2, "bonded_neighbours_Å": {"N119": "H125 1.02, In10 2.25, In7 2.26, In6 2.26", "H125": "N119 1.02"}, "bader_charges_e": {"N119": -1.35, "H125": 0.35}, "gap_eV": {"r²SCAN+rVV10": 1.17, "HSE06-D3(BJ)": 1.77}, "band_edges_from_the_vacuum_eV": {"r²SCAN+rVV10": {"highest_filled": -5.23, "lowest_empty": -4.07}, "HSE06-D3(BJ)": {"highest_filled": -5.61, "lowest_empty": -3.84}}, "dipole_e_Å": 1.78, "positions_Å": "In6 4.00 3.68 17.30; In7 1.19 5.31 17.30; In10 4.00 6.94 17.30; N119 3.07 5.31 18.55; H125 3.07 5.31 19.57"}, {"state": "the surface after", "formula": "In₄₈B₃N₅₁H₁₄F₉", "forms_relaxed_by_dft": 2, "bonded_neighbours_Å": {"N119": "In10 2.24, In6 2.24, In7 2.24"}, "bader_charges_e": {"N119": -1.04}, "moments_muB": {"cell": 1.0, "N119": 0.83}, "gap_eV": {"r²SCAN+rVV10": 1.14, "HSE06-D3(BJ)": 1.73}, "band_edges_from_the_vacuum_eV": {"r²SCAN+rVV10": {"highest_filled": -5.45, "lowest_empty": -4.32}, "HSE06-D3(BJ)": {"highest_filled": -5.81, "lowest_empty": -4.08}}, "dipole_e_Å": 1.61, "positions_Å": "In6 4.01 3.67 17.30; In7 1.17 5.31 17.30; In10 4.01 6.95 17.31; N119 3.07 5.31 18.50"}, {"state": "H in the gas", "formula": "H", "bonded_neighbours_Å": {"H1": "none"}, "bader_charges_e": {"H1": 0.0}, "moments_muB": {"molecule": 1.0, "H1": 1.0}}]}, "run_times": ["relaxations with the learned potential PET-MAD and D3(BJ), 2 runs (125 to 126 atoms): 28 to 30 s each on 8 vCPUs (Intel Xeon).", "r²SCAN+rVV10 relaxation in our DFT code, with the learned potential PET-MAD choosing the steps, 4 runs (125 to 126 atoms): 117 to 583 s each on 16 vCPUs (AMD EPYC, Intel Xeon).", "r²SCAN+rVV10 single point in our DFT code, with a search for lower electronic states, 4 runs (125 to 126 atoms): 190 to 730 s each on 16 vCPUs (AMD EPYC, Intel Xeon).", "rev-vdW-DF2 single point in our DFT code, with a search for lower electronic states, 2 runs (125 to 126 atoms): 392 to 987 s each on 16 vCPUs (Intel Xeon).", "RPBE single point in our DFT code, with a search for lower electronic states, 2 runs (125 to 126 atoms): 203 to 313 s each on 16 vCPUs (AMD EPYC, Intel Xeon).", "HSE06-D3(BJ) single point in our DFT code, with a search for lower electronic states (126 atoms): 1,441 s on 16 vCPUs (Intel Xeon).", "HSE06-D3(BJ) single point in our DFT code, with a search for lower electronic states (125 atoms): 40 s on one H100.", "r²SCAN+rVV10 relaxation of a molecule in our DFT code, with the learned potential PET-MAD choosing the steps (1 atoms): 53 s on 8 vCPUs (AMD EPYC).", "r²SCAN+rVV10 single point of a molecule in our DFT code, with a search for lower electronic states (1 atoms): 44 s on 8 vCPUs (AMD EPYC).", "rev-vdW-DF2 single point of a molecule in our DFT code, with a search for lower electronic states (1 atoms): 23 s on 8 vCPUs (AMD EPYC).", "RPBE single point of a molecule in our DFT code, with a search for lower electronic states (1 atoms): 16 s on 8 vCPUs (AMD EPYC).", "HSE06-D3(BJ) single point of a molecule in our DFT code, with a search for lower electronic states (1 atoms): 15 s on 8 vCPUs (AMD EPYC).", "ωB97M-V single point of a molecule in our DFT code, with a search for lower electronic states (1 atoms): 34 s on 8 vCPUs (AMD EPYC)."]}